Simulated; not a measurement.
{"formula": "Ba5Fe4S11", "space_group": "Pmn2_1", "property": "electric field gradients and quadrupole couplings", "method": {"name": "r²SCAN+rVV10", "program": "dft", "known_error": "In our tests on 74 crystals, none a known magnet or with a U, 83 quadrupole couplings lay typically 10% from the measured ones, but small ones can be far off, and in four salts with nearly degenerate d orbitals Fe's Mössbauer splittings were mostly 1.6 to 3 times too large."}, "notes": ["The gradients are for atoms at rest. Vzz is the tensor's principal value of largest size. A coupling is the size of eQVzz/h, for the isotope's tabulated quadrupole moment Q (Stone, IAEA, INDC(NDS)-0833, 2021). A site's number counts its element's sites in the structure's order.", "The remaining notes are on the crystal's structure and ground state.", "Without a U, the gap in r²SCAN+rVV10 of a compound with moments on an open d shell can be several times too narrow.", "r²SCAN+rVV10 can choose the wrong magnetic order, or give one to a crystal that really has none."], "caution": "Some of these results are doubtful; see the notes after them.", "structure": {"cell": {"a": 16.023, "b": 7.24, "c": 8.852}, "sites": [["Ba", "2a", 0, 0.0283, 0], ["Ba", "4b", 0.1729, 0.5253, 0.241], ["Ba", "4b", 0.196, 0.9792, 0.6231], ["Fe", "2a", 0, 0.0448, 0.3853], ["Fe", "2a", 0, 0.385, 0.546], ["Fe", "4b", 0.117, 0.523, 0.8508], ["S", "2a", 0, 0.0892, 0.6383], ["S", "2a", 0, 0.3389, 0.2976], ["S", "2a", 0, 0.5817, 0.9752], ["S", "4b", 0.1174, 0.9345, 0.2904], ["S", "4b", 0.1184, 0.5402, 0.5957], ["S", "4b", 0.1726, 0.2555, 0.9292], ["S", "4b", 0.2023, 0.7473, 0.9232]], "relaxed_in": "r²SCAN+rVV10", "starting_structure": "a measured one from the Crystallography Open Database"}, "values": {"sites": {"Ba1": {"Vzz_1e21_V_per_m2": 5.91, "asymmetry": 0.4, "isotope": "137Ba", "quadrupole_coupling_size_MHz": 33.8, "highest_NQR_line_MHz": 17.3}, "Ba2": {"Vzz_1e21_V_per_m2": 2.63, "asymmetry": 0.65, "isotope": "137Ba", "quadrupole_coupling_size_MHz": 15.0, "highest_NQR_line_MHz": 8.03}, "Ba3": {"Vzz_1e21_V_per_m2": -7.03, "asymmetry": 0.85, "isotope": "137Ba", "quadrupole_coupling_size_MHz": 40.1, "highest_NQR_line_MHz": 22.3}, "Fe1": {"Vzz_1e21_V_per_m2": 5.06, "asymmetry": 0.71}, "Fe2": {"Vzz_1e21_V_per_m2": 1.87, "asymmetry": 0.64}, "Fe3": {"Vzz_1e21_V_per_m2": 1.85, "asymmetry": 0.84}, "S1": {"Vzz_1e21_V_per_m2": -4.54, "asymmetry": 0.27, "Vzz_axis": "along a", "isotope": "33S", "quadrupole_coupling_size_MHz": 7.62, "highest_NQR_line_MHz": 3.86}, "S2": {"Vzz_1e21_V_per_m2": -6.37, "asymmetry": 0.23, "Vzz_axis": "along a", "isotope": "33S", "quadrupole_coupling_size_MHz": 10.7, "highest_NQR_line_MHz": 5.39}, "S3": {"Vzz_1e21_V_per_m2": 3.71, "asymmetry": 0.72, "Vzz_axis": "at 25° to its shortest bond (to Fe)", "isotope": "33S", "quadrupole_coupling_size_MHz": 6.23, "highest_NQR_line_MHz": 3.37}, "S4": {"Vzz_1e21_V_per_m2": 3.2, "asymmetry": 0.46, "Vzz_axis": "towards a neighbouring Fe", "isotope": "33S", "quadrupole_coupling_size_MHz": 5.38, "highest_NQR_line_MHz": 2.78}, "S5": {"Vzz_1e21_V_per_m2": -3.12, "asymmetry": 0.7, "isotope": "33S", "quadrupole_coupling_size_MHz": 5.23, "highest_NQR_line_MHz": 2.82}, "S6": {"Vzz_1e21_V_per_m2": 2.47, "asymmetry": 0.36, "Vzz_axis": "towards a neighbouring Fe", "isotope": "33S", "quadrupole_coupling_size_MHz": 4.15, "highest_NQR_line_MHz": 2.12}, "S7": {"Vzz_1e21_V_per_m2": 2.96, "asymmetry": 0.26, "Vzz_axis": "towards a neighbouring Fe", "isotope": "33S", "quadrupole_coupling_size_MHz": 4.97, "highest_NQR_line_MHz": 2.51}}}, "ground_state": {"method": "r²SCAN+rVV10", "program": "dft", "energy_above_hull_meV_per_atom": 0, "magnetic_order": "antiferromagnetic"}, "notes_on_the_results": {"notes": ["By Löwdin's projections, S1's p orbital along the axis of Vzz holds 1.67 electrons, and the two across it 1.58 each on average; S2's p orbital along the axis of Vzz holds 1.67 electrons, and the two across it 1.54 each on average; S3's p orbital along the axis of Vzz holds 1.52 electrons, and the two across it 1.65 each on average. These counts move charge from anions to cations, so they compare only between sites with like neighbours, and to about 0.03 electron. In our tests an imbalance of under 0.2 electron followed the gradient poorly.", "The gradients are those of the magnetic state, whose order, uneven filling of the orbitals or slight distortion can give a site a gradient or an asymmetry that the structure's symmetry forbids. Where it makes a site's atoms differ, the largest is given. Vzz runs from +3.04 to +3.20 at S4, from −3.12 to +2.83 at S5, from +2.35 to +2.47 at S6, from +2.28 to +2.96 at S7, from −7.03 to −6.57 at Ba3 and from +1.64 to +1.85 at Fe3. An NQR line leaves out the hyperfine field of that order, which would split it.", "Where the asymmetry is near 1, Vzz's sign and axis say little.", "The remaining notes are on the crystal's structure and ground state.", "A non-collinear magnetic order, of which none was calculated, is likely to be lower.", "In its magnetic order, a distortion shifts atoms by up to 0.03 Å, which is averaged out in the structure that is given."]}, "run_times": {"this_property": ["r²SCAN+rVV10 single point with electric field gradients (80 atoms, 24 k-points, spin-polarised): 8.1 min on 16 vCPUs (AMD EPYC).", "r²SCAN+rVV10 single point (80 atoms, 24 k-points, spin-polarised): 9.8 min on 16 vCPUs (AMD EPYC).", "Together these used 4.8 vCPU-hours."]}}